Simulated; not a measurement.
{"formula": "SrCdSn2Cl8", "space_group": "P-1", "property": "Bader charges", "method": {"name": "r²SCAN+rVV10, with Bader's analysis of the density", "program": "our DFT code", "known_error": "In our tests on over 100 crystals, our DFT code's and VASP's mean charges of an element differed by 0.01 e in the median, and by about 0.3 e at most, in perchlorates, where our DFT code's match a calculation with all the electrons."}, "notes": ["Sites are numbered by element in the order of the structure's list, and are given only where an element's atoms differ by 0.05 e or more.", "A Bader charge is not an oxidation state: in a salt it's usually smaller, and in an alloy it also counts how the atoms share the space.", "Our own script averages the atoms' charges, and gives any maximum of the density on a bond between two like atoms of a non-metal or metalloid to those atoms.", "The values leave out spin–orbit coupling.", "The remaining notes are on the crystal's structure and ground state.", "The gap of a halide in r²SCAN+rVV10 is typically 25 to 35% too narrow, by our tests."], "values": {"mean_charges_e": {"Sr": 1.65, "Cd": 1.25, "Sn": 1.36, "Cl": -0.7}, "charges_of_unlike_sites_e": {"Cl1": -0.71, "Cl2": -0.71, "Cl3": -0.66, "Cl4": -0.73}, "mean_basin_volumes_Å3": {"Sr": 19.5, "Cd": 16.3, "Sn": 23.8, "Cl": 32.3}}, "structure": {"cell": {"a": 5.995, "b": 6.643, "c": 8.637, "alpha": 90.89, "beta": 91.14, "gamma": 90.44}, "sites": [["Sr", "1a", 0, 0, 0], ["Cd", "1b", 0, 0, 0.5], ["Sn", "2i", 0.521, 0.5096, 0.261], ["Cl", "2i", 0.2083, 0.1853, 0.2751], ["Cl", "2i", 0.2707, 0.1091, 0.7353], ["Cl", "2i", 0.2403, 0.6737, 0.4545], ["Cl", "2i", 0.2602, 0.6439, 0.0374]], "relaxed_in": "r²SCAN+rVV10", "starting_structure": "a calculated one from the Alexandria database"}, "ground_state": {"method": "r²SCAN+rVV10", "program": "our DFT code", "energy_above_hull_meV_per_atom": 67, "magnetic_order": "none"}, "run_times": {"this_property": ["Our DFT code, r²SCAN+rVV10 single point with Bader charges (12 atoms, 120 k-points): 10 s on 16 vCPUs (AMD EPYC)."]}}